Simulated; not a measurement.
{"formula": "Cu3TaTe2Se2", "space_group": "Cmm2", "property": "spontaneous polarisation and its reversal", "method": {"name": "r²SCAN+rVV10, with a search for a non-polar structure from which the Berry phase could be followed, at 0 K", "program": "The DFT code, with our own scripts for that search", "known_error": "The error of these figures isn't known, since our tests against measurement counted no such run."}, "notes": ["References were sought only in the crystal's primitive cell. An antipolar order that needs a larger cell wasn't tried, and could lie far lower, even below the crystal.", "The search can miss a real ferroelectric, as in our tests it did NaNO₂, which reverses by turning its groups.", "The values leave out spin–orbit coupling.", "The remaining notes are on the crystal's structure and ground state.", "r²SCAN+rVV10 puts Cu's and Ag's filled d levels too high, so such a compound's gap is typically 0.6 to 1.1 eV too narrow, and can close."], "caution": "Some of these results are doubtful; see the notes after them.", "values": {"spontaneous_polarisation_μC_per_cm2": null, "switching_barrier_upper_bound_meV_per_atom": null, "polar_well_depth_upper_bound_meV_per_atom": null, "ideal_switching_field_upper_bound_MV_per_cm": null}, "structure": {"cell": {"a": 8.081, "b": 8.254, "c": 5.738}, "sites": [["Cu", "2a", 0, 0, 0], ["Cu", "4c", 0.25, 0.25, 0.4886], ["Ta", "2a", 0, 0, 0.495], ["Te", "4d", 0.2685, 0, 0.7599], ["Se", "4e", 0, 0.2414, 0.2489]], "relaxed_in": "r²SCAN+rVV10", "starting_structure": "a calculated one from the Materials Project"}, "ground_state": {"method": "r²SCAN+rVV10", "program": "dft", "energy_above_hull_meV_per_atom": 2, "magnetic_order": "none"}, "notes_on_the_results": {"notes": ["This run failed a check, so its figures are only in these notes, as calculated, and aren't given as values. The non-polar structure that was found is so distant that, without a firm path to it, it says little of the polar well.", "No polarisation or barrier is given. The reference is a non-polar structure halfway to the reversed crystal, but it has no gap, or one under 0.15 eV, in r²SCAN+rVV10 (whose gaps are usually too narrow). Each atom is taken straight to a nearby place of its kind in the reversed copy, so routes on which a group turns far, and most on which layers slide, aren't tried.", "Relaxed with its symmetry held, the reference has space group Cmmm, and came out 593 meV per atom above the crystal.", "With its own axes and origin, it has a = 8.084 Å, b = 9.405 Å and c = 4.772 Å, with Cu at 2a (0, 0, 0), Cu at 4f (0.25, 0.25, 0.5), Ta at 2d (0, 0, 0.5), Te at 4i (0, 0.2538, 0) and Se at 4h (0.3023, 0, 0.5).", "The reference lies so high that it says little of how firmly the crystal is polar, and no depth is given for the polar well.", "The search found only far references, which take a large shear, or a shift of over 1.2 Å for some atom or 0.56 Å as a root mean square. A real crystal may well not switch by so long a route."]}, "run_times": {"this_property": ["r²SCAN+rVV10 relaxation (8 atoms, 48 k-points, 9 steps): 15 s on 4 vCPUs (AMD EPYC).", "r²SCAN+rVV10 relaxation, 2 runs (8 atoms, 5 steps): 16 s (200 k-points) and 31 s (512 k-points) on 16 vCPUs (Intel Xeon).", "r²SCAN+rVV10 single point (8 atoms, 512 k-points): 14 s on 16 vCPUs (Intel Xeon).", "Together these used 17 vCPU-minutes."]}}